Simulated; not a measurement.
{"formula": "TiMnRuIr", "space_group": "F-43m", "property": "relaxed structure and formation energy", "method": {"name": "r²SCAN", "program": "dft", "known_error": "On magnetic metals in our tests, it missed measured formation enthalpies by 0.08 eV per atom and volumes by 2% on average. Its competing phases and elements may have used any of our builds. Put on one zero, their energies agreed within 0.13 meV per atom in nine of ten, but about one magnetic run in fifty ended in another state."}, "notes": ["A learned potential took the relaxation's first steps, and DFT finished it. No distortion of lower symmetry was looked for, except any that an order of spins or orbitals brings, so the crystal may be unstable against one.", "The values with spin–orbit coupling rest on a further run, with no atom moved and the spins started along c. All the others leave it out.", "The hull is built from a list of measured and predicted phases of these elements, in the same method. Most of those were relaxed by a learned potential and then loosely by DFT, which in a few left the potential's cell as it was.", "In our tests the cohesive energies of 22 transition metals missed by 0.4 eV per atom on average, and a compound carries its elements' errors in proportion.", "The states at the Fermi level are averaged over about 0.1 eV.", "Our list of phases has no other structure of this formula, so none was compared.", "A non-collinear magnetic order, of which none was calculated, may be lower.", "r²SCAN can give a metal moments that are too large, or that the real one lacks, and can choose the wrong order."], "caution": "Some of these results are doubtful; see the notes after them.", "structure": {"cell": {"a": 6.107}, "sites": [["Ti", "4a", 0, 0, 0], ["Mn", "4b", 0.5, 0.5, 0.5], ["Ru", "4c", 0.25, 0.25, 0.25], ["Ir", "4d", 0.75, 0.75, 0.75]], "relaxed_in": "r²SCAN", "before_relaxation": {"source": "a calculated one from the Alexandria database", "space_group": "F-43m", "cell": {"a": 6.127}, "sites": [["Ti", "4a", 0, 0, 0], ["Mn", "4b", 0.5, 0.5, 0.5], ["Ru", "4c", 0.25, 0.25, 0.25], ["Ir", "4d", 0.75, 0.75, 0.75]]}}, "values": {"formation_energy_eV_per_atom": -0.632, "energy_above_hull_meV_per_atom": 23, "cohesive_energy_eV_per_atom": 5.96, "band_gap_eV": 0.0, "states_at_fermi_level_per_eV_per_atom": 0.84, "unenhanced_sommerfeld_coefficient_mJ_per_K2_per_mol_of_atoms": 1.99, "density_g_per_cm3": 11.55, "volume_Å3_per_atom": 14.24, "magnetic_order": "antiferromagnetic", "kind_of_order_is_decided_in_this_method": true, "net_moment_μB_per_formula_unit": 0.0, "formation_energy_with_spin_orbit_eV_per_atom": -0.628, "band_gap_with_spin_orbit_eV": 0.0, "states_at_fermi_level_with_spin_orbit_per_eV_per_atom": 0.82, "dimensions_of_bonding": 3, "is_polar": false, "nearest_neighbours_Å": {"Mn–Ru": 2.64, "Ti–Ir": 2.64, "Ti–Ru": 2.64}, "neighbours": {"Ti": "4 Ru at 2.64 Å, 4 Ir at 2.64 Å and 6 Mn at 3.05 Å", "Mn": "4 Ru at 2.64 Å, 4 Ir at 2.64 Å and 6 Ti at 3.05 Å", "Ru": "4 Mn at 2.64 Å, 4 Ti at 2.64 Å and 6 Ir at 3.05 Å", "Ir": "4 Ti at 2.64 Å, 4 Mn at 2.64 Å and 6 Ru at 3.05 Å"}, "lowest_mixture_of_other_formulas": [{"formula": "MnIr", "space_group": "P4/mmm", "share_of_atoms": 0.5, "formation_energy_eV_per_atom": -0.471, "structure_is_by_analogy": true}, {"formula": "TiRu", "space_group": "Pm-3m", "share_of_atoms": 0.5, "formation_energy_eV_per_atom": -0.839, "structure_is_from": "the Materials Project"}], "energy_above_that_mixture_meV_per_atom": 23}, "notes_on_the_results": {"notes": ["The formation energy is relative to ω-Ti (lower in r²SCAN than its usual form), antiferromagnetic δ-Mn (lower in r²SCAN than its usual form), hcp Ru and fcc Ir.", "In its magnetic order, a distortion strains the crystal by up to 0.4% and shifts atoms by up to 0.01 Å, which is averaged out in the structure that is given."]}, "run_times": {"relaxation_and_ground_state": ["The learned potential PET-OMat, first guess at the structure, which DFT may not use (4 atoms): 9 s on 4 vCPUs (AMD EPYC).", "r²SCAN single point, 6 runs (spin-polarised): from 5 s (4 atoms, 6×6×6 k-mesh) to 43 s (16 atoms, 128 k-points, light settings) on 4 vCPUs, summing to 1.8 min.", "r²SCAN single point (8 atoms, 864 k-points, spin-polarised): 8 s on 16 vCPUs (AMD EPYC).", "r²SCAN relaxation (4 atoms, 9×9×9 k-mesh, spin-polarised, 4 steps): 8 s on 4 vCPUs (AMD EPYC).", "r²SCAN relaxation, 2 runs (spin-polarised): 8 s (8 atoms, 392 k-points, 5 steps) and 12 s (4 atoms, 16×16×16 k-mesh, 4 steps) on 16 vCPUs (AMD EPYC).", "r²SCAN single point with band energies (8 atoms, 864 k-points, bands at 213 k-points, spin-polarised): 24 s on 16 vCPUs (Intel Xeon).", "r²SCAN single point with density of states (8 atoms, 196 k-points, 1,568-point k-mesh for the density of states, spin-polarised): 9 s on 16 vCPUs (AMD EPYC).", "r²SCAN+SOC single point with density of states (8 atoms, 196 k-points, 1,568-point k-mesh for the density of states): 47 s on 16 vCPUs (AMD EPYC).", "Together these used 37 vCPU-minutes."]}}